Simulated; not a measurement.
{"material": "GaN with Ti on 12.5% of the cation sites and compensating vacancies on 4.17% of the cation sites, stress-free", "series": ["Wurtzites with 6 Ti on cation sites and 2 cation vacancies, in a cell of 48 formula units, stress-free: the host changes", "GaN with 6 X on cation sites and 2 cation vacancies, in a cell of 48 formula units, stress-free: the element X changes", "GaN with 3n Ti on cation sites and n cation vacancies, in a cell of 48 formula units, stress-free: the number n changes"], "method": "Plane-wave PAW DFT in our DFT code, with static nuclei, in a neutral periodic cell of 48 formula units, Ga40Ti6N48. Structures were searched with the learned potential PET-MAD, which also proposed the steps, and relaxed on r²SCAN+rVV10's forces at the k-point (¼, ¼, ¼). Values in r²SCAN, PBEsol and LDA are each relaxed again in that functional, on its own lattice, and HSE06's are single points on the r²SCAN+rVV10 structures. Energies, gaps and charges are taken on four k-points that include Γ, after a search for lower electronic states, which also tries spin in the main method, and in the others if the gap is narrow. A gap is between the last filled and the first empty level there, a defect's included. The smooth cutoff is centred at 570 eV, or 510 eV in HSE06. The cell's size and c/a are free, and it keeps its hexagonal or cubic shape. The cations are in one fixed quasi-random arrangement. Coordinations are Hoppe's effective ones, with their weighted bond lengths. PET-MAD tried each compensating vacancy or guest anion on each site in turn, separately in each stress-free phase. The layered structure is the wurtzite's own cell, relaxed with each column's mean buckling held at zero, so it needn't be a minimum. Rock salt and zinc blende have a quasi-random arrangement of their own. Two cells' levels are lined up by the mean electrostatic potential at their N atoms. There is no vibrational, surface or interface energy.", "known_errors": ["The checks against measurements give mean differences, for r²SCAN+rVV10 unless another method is named. Our marks were set beforehand. A value's is in brackets, and changes between compositions or stresses have to be within 50% of their size, with 80% going the right way.", "The lattice constant a, against AlScN and GaScN films: 0.8% off on 13 values (mark 1%); the changes are 31% off; 9 of 9 go the right way. This met our marks.", "The ratio c/a, against AlScN, AlBN, GaScN and ZnMgO films: 0.9% off on 20 values (mark 1.5%); the changes are 33% off; 12 of 12 go the right way. This met our marks.", "The HSE06 gap, against AlScN, AlBN, AlYN and ZnMgO films: 12% off on 13 values (mark 10%); the changes are 39% off; 7 of 8 go the right way. This missed our marks.", "The dopant's share past which rock salt is lower than wurtzite, against where it first appears in films: 33% off on 4 values (mark 25%). This missed our marks. It's 49% against 35 to 40% in AlScN, 37% against 58% in ZnMgO, and 19% against 30% in AlCrN.", "Other dopants weren't checked, nor the effects of vacancies or strain.", "VASP's r²SCAN+rVV10 differs by 1% on 7 energies (of 339 meV per formula unit on average).", "In undoped crystals, on 33 energies (of 350 meV per formula unit on average), the differences from the RPA are 3% for r²SCAN+rVV10, 5% for r²SCAN, 9% for PBEsol, 6% for LDA and 4% for HSE06.", "A doped cell's stress-free phases are searched twice, the second time harder. So a lower form may remain.", "Another quasi-random arrangement of the dopants changed 36 energies between phases by 5% on average, and 27 meV per formula unit at most."], "energy_over_the_wurtzite_phase_meV_per_formula_unit": {"layered hexagonal (held flat)": {"r²SCAN+rVV10": 333.9, "r²SCAN": 343.3, "PBEsol": 315.6, "LDA": 323.7, "HSE06": 342.7, "methods_agree_on_the_sign": "yes"}, "rock salt": {"r²SCAN+rVV10": 626.8, "r²SCAN": 682.0, "PBEsol": 598.2, "LDA": 602.2, "HSE06": 696.2, "methods_agree_on_the_sign": "yes"}, "zinc blende": {"r²SCAN+rVV10": 37.1, "r²SCAN": 37.7, "PBEsol": 34.6, "LDA": 34.5, "HSE06": 43.8, "methods_agree_on_the_sign": "yes"}}, "lowest_of_these": {"r²SCAN+rVV10": "wurtzite", "r²SCAN": "wurtzite", "PBEsol": "wurtzite", "LDA": "wurtzite", "HSE06": "wurtzite"}, "changes": {"from": "GaN, stress-free", "the layered hexagonal (held flat) phase's energy over the wurtzite phase's, in meV per formula unit": {"r²SCAN+rVV10": -156.3, "r²SCAN": -152.1, "PBEsol": -152.5, "LDA": -163.3, "HSE06": -147.0, "methods_agree_on_the_sign": "yes"}, "the rock salt phase's energy over the wurtzite phase's, in meV per formula unit": {"r²SCAN+rVV10": -264.5, "r²SCAN": -265.1, "PBEsol": -262.3, "LDA": -278.4, "HSE06": -258.9, "methods_agree_on_the_sign": "yes"}, "the zinc blende phase's energy over the wurtzite phase's, in meV per formula unit": {"r²SCAN+rVV10": 23.4, "r²SCAN": 23.7, "PBEsol": 23.0, "LDA": 23.7, "HSE06": 24.9, "methods_agree_on_the_sign": "yes"}, "the wurtzite phase's gap, in eV": {"r²SCAN+rVV10": -0.46, "r²SCAN": -0.46, "PBEsol": -0.42, "LDA": -0.47, "HSE06": -0.47, "methods_agree_on_the_sign": "yes"}, "the wurtzite phase's last filled and first empty levels, in eV": {"HSE06": [0.66, 0.19]}}, "phases": {"wurtzite": {"search": "PET-MAD relaxed 171 starts, of which 171 kept this phase, and r²SCAN+rVV10 refined 12.", "r²SCAN+rVV10": {"a_A": 3.196, "c_A": 5.166, "c_over_a": 1.616, "mean_u": 0.3784, "least_and_most_buckling_of_a_column_A": [0.49, 0.7], "volume_per_cation_site_A3": 22.85, "by_element": {"Ga": {"coordination": 4.0, "bond_A": 1.944, "bader_charge_e": 1.67}, "Ti": {"coordination": 3.8, "bond_A": 1.908, "bader_charge_e": 2.03}, "N": {"coordination": 3.8, "bond_A": 1.939, "bader_charge_e": -1.65}}}, "r²SCAN": {"a_A": 3.203, "c_A": 5.178}, "PBEsol": {"a_A": 3.2, "c_A": 5.176}, "LDA": {"a_A": 3.171, "c_A": 5.131}, "gap_eV": {"r²SCAN+rVV10": 1.91, "r²SCAN": 1.9, "PBEsol": 1.47, "LDA": 1.66, "HSE06": 2.79}, "lowest_sites_found": [{"what": "cation vacancy", "bonded_sites": ["N", "N", "N", "N"], "nearest_dopant_A": 3.2, "nearest_vacancy_A": 5.5}, {"what": "cation vacancy", "bonded_sites": ["N", "N", "N", "N"], "nearest_dopant_A": 3.2, "nearest_vacancy_A": 5.5}]}, "layered hexagonal (held flat)": {"r²SCAN+rVV10": {"a_A": 3.323, "c_A": 4.61, "c_over_a": 1.387, "mean_u": 0.5, "least_and_most_buckling_of_a_column_A": [0.0, 0.0], "volume_per_cation_site_A3": 22.04, "by_element": {"Ga": {"coordination": 3.7, "bond_A": 1.952, "bader_charge_e": 1.71}, "Ti": {"coordination": 4.1, "bond_A": 1.956, "bader_charge_e": 2.06}, "N": {"coordination": 3.7, "bond_A": 1.954, "bader_charge_e": -1.68}}}, "r²SCAN": {"a_A": 3.324, "c_A": 4.645}, "PBEsol": {"a_A": 3.328, "c_A": 4.62}, "LDA": {"a_A": 3.299, "c_A": 4.572}, "gap_eV": {"r²SCAN+rVV10": 1.79, "r²SCAN": 1.79, "PBEsol": 1.49, "LDA": 1.48, "HSE06": 2.68}, "last_filled_and_first_empty_levels'_shifts_from_the_wurtzite_phase_eV": {"HSE06": [-0.14, -0.25]}}, "rock salt": {"search": "PET-MAD relaxed 171 starts, of which 171 kept this phase, and r²SCAN+rVV10 refined 18.", "r²SCAN+rVV10": {"a_A": 4.216, "volume_per_cation_site_A3": 18.74, "by_element": {"Ga": {"coordination": 5.9, "bond_A": 2.099, "bader_charge_e": 1.75}, "Ti": {"coordination": 5.1, "bond_A": 2.044, "bader_charge_e": 2.09}, "N": {"coordination": 5.6, "bond_A": 2.093, "bader_charge_e": -1.72}}}, "r²SCAN": {"a_A": 4.225}, "PBEsol": {"a_A": 4.224}, "LDA": {"a_A": 4.187}, "gap_eV": {"r²SCAN+rVV10": 1.75, "r²SCAN": 1.74, "PBEsol": 1.24, "LDA": 1.27, "HSE06": 2.55}, "last_filled_and_first_empty_levels'_shifts_from_the_wurtzite_phase_eV": {"HSE06": [-0.44, -0.68]}, "lowest_sites_found": [{"what": "cation vacancy", "bonded_sites": ["N", "N", "N", "N", "N", "N"], "nearest_dopant_A": 3.0, "nearest_vacancy_A": 3.0}, {"what": "cation vacancy", "bonded_sites": ["N", "N", "N", "N", "N", "N"], "nearest_dopant_A": 3.0, "nearest_vacancy_A": 3.0}]}, "zinc blende": {"search": "PET-MAD relaxed 171 starts, of which 171 kept this phase, and r²SCAN+rVV10 refined 8.", "r²SCAN+rVV10": {"a_A": 4.504, "volume_per_cation_site_A3": 22.85, "by_element": {"Ga": {"coordination": 4.0, "bond_A": 1.944, "bader_charge_e": 1.65}, "Ti": {"coordination": 3.9, "bond_A": 1.912, "bader_charge_e": 2.03}, "N": {"coordination": 3.8, "bond_A": 1.939, "bader_charge_e": -1.63}}}, "r²SCAN": {"a_A": 4.514}, "PBEsol": {"a_A": 4.511}, "LDA": {"a_A": 4.47}, "gap_eV": {"r²SCAN+rVV10": 1.74, "r²SCAN": 1.73, "PBEsol": 1.31, "LDA": 1.48, "HSE06": 2.61}, "last_filled_and_first_empty_levels'_shifts_from_the_wurtzite_phase_eV": {"HSE06": [0.03, -0.15]}, "lowest_sites_found": [{"what": "cation vacancy", "bonded_sites": ["N", "N", "N", "N"], "nearest_dopant_A": 3.2, "nearest_vacancy_A": 8.4}, {"what": "cation vacancy", "bonded_sites": ["N", "N", "N", "N"], "nearest_dopant_A": 3.2, "nearest_vacancy_A": 8.4}]}}, "r²SCAN+rVV10_structure_of_the_wurtzite_phase": {"cell_A": [[9.588, 0.0, 0.0], [0.0, 11.071, 0.0], [0.0, 0.0, 10.332]], "fractional_positions": {"Ga": "0.0000 0.0004 0.0013; 0.1659 0.2498 0.0012; 0.0012 0.1644 0.2537; 0.1673 0.4162 0.2506; 0.0021 0.9984 0.5010; 0.1637 0.2502 0.4984; 0.9996 0.1658 0.7498; 0.1597 0.4145 0.7502; 0.9999 0.5011 0.9995; 0.1650 0.7504 0.9981; 0.0040 0.6689 0.2584; 0.1669 0.9153 0.2518; 0.9950 0.5041 0.4967; 0.9996 0.6661 0.7461; 0.1644 0.9164 0.7515; 0.3328 0.0002 0.0009; 0.5000 0.2485 0.0016; 0.3329 0.1667 0.2505; 0.4984 0.4167 0.2559; 0.5012 0.2493 0.4992; 0.3317 0.1672 0.7518; 0.3321 0.4993 0.0003; 0.5005 0.7512 0.9989; 0.3299 0.6675 0.2525; 0.4998 0.9180 0.2494; 0.5005 0.7489 0.4961; 0.5019 0.9193 0.7506; 0.6678 0.9995 0.0010; 0.8339 0.2490 0.9997; 0.6654 0.1655 0.2514; 0.6694 0.9989 0.4997; 0.8325 0.2497 0.4994; 0.6700 0.1647 0.7510; 0.8323 0.4162 0.7492; 0.6666 0.5003 0.9969; 0.8351 0.7507 0.9992; 0.8350 0.9179 0.2527; 0.8392 0.7489 0.4975; 0.6688 0.6668 0.7488; 0.8342 0.9153 0.7498", "Ti": "0.3296 0.9977 0.4993; 0.5033 0.4166 0.7453; 0.3341 0.5012 0.4958; 0.3306 0.6707 0.7448; 0.8354 0.4154 0.2512; 0.6672 0.6704 0.2513", "N": "0.0003 0.0000 0.1890; 0.1663 0.2494 0.1900; 0.9990 0.1651 0.4412; 0.1647 0.4162 0.4389; 0.9999 0.9996 0.6901; 0.1665 0.2494 0.6885; 0.0002 0.1667 0.9389; 0.1660 0.4162 0.9383; 0.0018 0.5003 0.1878; 0.1670 0.7506 0.1872; 0.9909 0.6617 0.4371; 0.1708 0.9338 0.4348; 0.9973 0.4988 0.6878; 0.1702 0.7491 0.7114; 0.9987 0.6659 0.9381; 0.1664 0.9184 0.9410; 0.3341 0.0007 0.1886; 0.5000 0.2499 0.1895; 0.3323 0.1653 0.4407; 0.4809 0.4077 0.4382; 0.3321 0.0006 0.6902; 0.5020 0.2474 0.6909; 0.3329 0.1670 0.9396; 0.4990 0.4153 0.9371; 0.3329 0.4999 0.1871; 0.4980 0.7519 0.1870; 0.3500 0.6561 0.4342; 0.4990 0.9195 0.4385; 0.3307 0.5000 0.6909; 0.5011 0.7531 0.6880; 0.3346 0.6663 0.9368; 0.5000 0.9178 0.9387; 0.6672 0.9997 0.1896; 0.8335 0.2473 0.1889; 0.6661 0.1652 0.4398; 0.8489 0.4045 0.4244; 0.6679 0.9998 0.6889; 0.8335 0.2496 0.6891; 0.6667 0.1661 0.9397; 0.8341 0.4156 0.9412; 0.6641 0.4994 0.1895; 0.8352 0.7520 0.1874; 0.6680 0.6908 0.4238; 0.8361 0.9192 0.4402; 0.6622 0.4982 0.7099; 0.8330 0.7498 0.6883; 0.6669 0.6684 0.9403; 0.8337 0.9172 0.9387"}}, "run_times": ["one phase's search with PET-MAD, and its r²SCAN+rVV10 relaxations in our DFT code, 6 runs (94 atoms): 501 to 1,178 s each on 8 vCPUs (AMD EPYC).", "one route's r²SCAN+rVV10 relaxations and elastic bands in our DFT code, with starts and steps from PET-MAD (94 atoms): 705 s on 8 vCPUs (AMD EPYC).", "r²SCAN+rVV10 single points in our DFT code, with a search for lower electronic states and Bader charges (94 atoms): 695 s on 16 vCPUs (AMD EPYC).", "the phases, bands and saddle relaxed again in r²SCAN, in our DFT code, with steps from PET-MAD (94 atoms): 755 s on 8 vCPUs (AMD EPYC).", "r²SCAN single points in our DFT code, with a search for lower electronic states (94 atoms): 287 s on 16 vCPUs (AMD EPYC).", "the phases, bands and saddle relaxed again in PBEsol, in our DFT code, with steps from PET-MAD (94 atoms): 571 s on 8 vCPUs (AMD EPYC).", "PBEsol single points in our DFT code, with a search for lower electronic states (94 atoms): 49 s on 16 vCPUs (AMD EPYC).", "the phases, bands and saddle relaxed again in LDA, in our DFT code, with steps from PET-MAD (94 atoms): 517 s on 8 vCPUs (AMD EPYC).", "LDA single points in our DFT code, with a search for lower electronic states (94 atoms): 58 s on 16 vCPUs (AMD EPYC).", "HSE06 single points in our DFT code, with a search for lower electronic states (94 atoms): 54 s on one H200."]}